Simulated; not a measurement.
{"formula": "GdTbCl6", "space_group": "C2", "property": "magnetic ground state among collinear orders", "method": {"name": "r²SCAN+rVV10", "program": "our DFT code", "known_error": "On compounds whose moments are Gd's in our tests, it told rightly whether a magnet has a net moment or is an antiferromagnet in 74 of 88, and gave a net moment to 14 of the 68 antiferromagnets. Its competing phases and elements may have used any of our builds. Put on one zero, their energies agreed within 0.13 meV per atom in nine of ten, but about one magnetic run in fifty ended in another state."}, "notes": ["The moments are spins alone, and a site's is that within a sphere whose radius is about 0.4 of its atom's shortest bond.", "Tb is calculated as trivalent, with its 4f electrons held in the core, so their moment and levels are left out. Its PAW file is pslibrary's, regenerated with an added f projector that was set by agreement with VASP.", "The gap in r²SCAN+rVV10 is usually too narrow, but the 4f levels that are left out, above all Pr's and Tb's, can really lie inside a wide gap, and make the real one narrower still."], "caution": "Some of these results are doubtful; see the notes after them.", "structure": {"cell": {"a": 6.936, "b": 11.952, "c": 6.325, "beta": 111.29}, "sites": [["Gd", "2a", 0, 0, 0], ["Tb", "2a", 0, 0.6673, 0], ["Cl", "4c", 0.2194, 0.8324, 0.2553], ["Cl", "4c", 0.2384, 0.6563, 0.754], ["Cl", "4c", 0.2417, 0.0124, 0.7533]], "relaxed_in": "r²SCAN+rVV10", "starting_structure": "a calculated one from the Open Quantum Materials Database"}, "values": {"magnetic_order_without_the_4f_moments_of_Tb": "ferromagnetic", "kind_of_order_is_decided_in_this_method": false, "net_moment_without_the_4f_moments_of_Tb_μB_per_formula_unit": 7.0, "magnetisation_without_the_4f_moments_of_Tb_T": 0.33, "site_moments_without_the_4f_moments_of_Tb_μB": {"Gd": 6.95}}, "ground_state": {"method": "r²SCAN+rVV10", "program": "our DFT code", "energy_above_hull_meV_per_atom": 58}, "notes_on_the_results": {"notes": ["The magnetic order is undecided, since the lowest states are too close to rank with confidence. One of them has opposed spins and no net moment, and the values are for another.", "This is the lowest state found from six collinear starts. With the full k-points, and relaxed only where that promised a gain, the best other state, in which the share of Gd–Gd pairs that are opposed is all at 6.32 Å and all at 6.91 Å, lies within 0.1 meV per Gd of it. The gap depends on the order: in r²SCAN+rVV10 and on the same k-points, another state, with opposed spins and no net moment, has a gap that is 0.06 eV wider."]}}